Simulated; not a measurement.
{"material": "I4/mmm TiGa₃(101) on P2₁/m Pt₆Si₅(001)", "family": "joints between two conductors", "design": {"substrate": "Pt6Si5", "film": "TiGa3", "fit": 1}, "method": "One abrupt interface between two stoichiometric slabs in vacuum, at 0 K, with the film strained to the substrate. Indices are on the axes of each space group's standard setting. Each crystal was relaxed beforehand in r²SCAN+rVV10 in VASP. The learned potential PET-MAD ranked its faces and endings, and with D3 chose the arrangement, and but for magnetic metals and some other magnets set the film's thinning and inner displacements and each slab's far face, which DFT holds as they are. r²SCAN+rVV10 in our DFT code (PAW, 480 eV, dipole correction) relaxed up to 6 Å on each side of the interface, and the same atoms of each slab alone, for up to three pairs of endings. The values are those of the pair with the highest work of separation less the cost of its two cuts, which is the potential's less what the bare slabs gain in DFT.", "check_against_measurements": {"summary": "The works were compared with published values for 30 pairs. The 6 pairs of solid elements, whose values rest on estimated surface energies, were 0.27 J/m² off (root mean square), but the 24 of a metal on a carbide, nitride or boride, mostly measured as liquid drops and then raised by 28% (the median by which the solid metals' calculated surface energies exceed their liquids' measured surface tensions), were 1.3 J/m² too high on average, and their differences hardly beat predicting none (1.15 against 1.26 J/m²). The work functions of 41 faces, nearly all of elements, were 0.31 eV off, and 0.11 eV too low on average. Works between other compounds, and the distance, are unchecked. About a fifth of the library was added after this comparison: most of its magnets, ordered alloys and semimetals, every crystal of over 24 atoms, and those with Pr, Nd or a noble gas.", "properties": {"work of separation": {"bar": "missed, with an error in a change of 1.18 J/m², against a bar of 0.45 and 1.44 for predicting no change", "least_change_taken_as_resolved": "1.45 J/m²"}, "contact potential": {"bar": "missed, with an error in a change of 0.41 eV, against a bar of 0.30 and 0.82 for predicting no change", "least_change_taken_as_resolved": "0.45 eV"}}}, "warnings": ["Nothing tests how far the two crystals would react in time, or whether this interface could be grown. Other faces, endings or oxygen contents can give very different values."], "substrate": {"formula": "Pt6Si5", "space_group": "P2_1/m", "lattice_lengths_A": [6.174, 3.518, 15.455], "face": "(001)", "cells_in_the_ending": 1, "outer_planes_before_relaxing": "Pt, PtSi at 0.4 Å, Si at 1.7 Å, PtSi at 2.6 Å", "on_the_relaxed_bare_face": "each element's outermost atom lies at a depth of 0.0 Å for Pt and 0.0 Å for Si", "bare_work_function_eV": 5.19}, "film": {"formula": "TiGa3", "space_group": "I4/mmm", "lattice_lengths_A": [3.751, 3.751, 8.709], "face": "(101)", "cells_in_the_ending": 1, "outer_planes_before_relaxing": "Ga, Ti at 0.9 Å, Ga at 1.7 Å, Ga at 2.6 Å", "on_the_relaxed_bare_face": "each element's outermost atom lies at a depth of 0.0 Å for Ga and 0.8 Å for Ti", "note": "The lattice lengths are the unstrained crystal's, and the bare levels the strained film's.", "bare_work_function_eV": 4.54}, "fit": "5 cells of TiGa₃(101) on 4 of Pt₆Si₅(001), with [13-1] along [1-10], in 86.9 Å² and 168 atoms; the film is strained by +1.4% and −3.6% in the plane and +0.9% along its normal", "values": {"work_of_separation_J_per_m2": 3.13, "shortest_distance_across_A": 2.43, "contact_potential_eV": -0.65}, "standard_errors": {}, "definitions": {"work_of_separation_J_per_m2": "The energy to part the interface into two relaxed slabs, with the film still strained.", "shortest_distance_across_A": "The shortest distance between an atom of the substrate and one of the film.", "contact_potential_eV": "The film's work function less the substrate's, on the bare faces that join."}, "search": ["the learned potential PET-MAD, with D3's dispersion, relaxed 96 placings of 6 pairs of endings, and has a work of separation of 3.22 J/m² for this one", "Pt₆Si₅ ends, before relaxing and in one cell of its face, in Pt, PtSi at 0.4 Å, Si at 1.7 Å, PtSi at 2.6 Å", "TiGa₃ ends, before relaxing and in one cell of its face, in Ga, Ti at 0.9 Å, Ga at 1.7 Å, Ga at 2.6 Å"], "other_endings": ["in the same DFT with Pt₆Si₅ ending in PtSi, Pt at 0.4 Å, Pt at 2.0 Å, PtSi at 2.3 Å, which ranks 0.19 J/m² behind: contact potential −0.67 eV and work of separation 3.12 J/m², with a bare work function of 5.21 eV for Pt₆Si₅ and Ga–Pt nearest across (its joined cell's furthest atom, of Pt, moved 0.48 Å)", "in the same DFT with Pt₆Si₅ ending in Si, PtSi at 0.8 Å, Pt₂ at 2.5 Å, which ranks 0.42 J/m² behind: contact potential −0.56 eV and work of separation 2.82 J/m², with a bare work function of 5.10 eV for Pt₆Si₅ and Ga–Pt nearest across (its joined cell's furthest atom, of Si, moved 1.36 Å; less sure, for a rearranged joined cell and a rearranged bare slab)"], "bonding": "shortest distance across 2.43 Å (Ga–Pt, the film's atom first); contacts within 1.17 times their covalent radii and 0.7 Å of both atoms' shortest: Ga–Pt 12.7 per nm² at 2.43–2.86 Å, Ti–Pt 5.8 per nm² at 2.58–2.86 Å, Ga–Si 1.2 per nm² at 2.64 Å, Ti–Si 2.3 per nm² at 2.72–2.91 Å", "structure": {"cell_A": [[3.518, 6.174, 0.0], [-10.554, 6.174, 0.0], [0.0, 0.0, 43.2]], "symbols": "Pt Si Pt Si Pt Si Pt Pt Si Si Pt Pt Si Si Pt Pt Si Pt Si Pt Si Pt Pt Si Pt Si Pt Si Pt Pt Si Si Pt Pt Si Si Pt Pt Si Pt Si Pt Si Pt Pt Si Pt Si Pt Si Pt Pt Si Si Pt Pt Si Si Pt Pt Si Pt Si Pt Si Pt Pt Si Pt Si Pt Si Pt Pt Si Si Pt Pt Si Si Pt Pt Si Pt Si Pt Si Pt Ga Ga Ti Ga Ga Ga Ti Ga Ga Ga Ti Ga Ga Ga Ti Ga Ga Ga Ti Ga Ga Ga Ti Ga Ga Ga Ti Ga Ga Ga Ti Ga Ga Ga Ti Ga Ga Ga Ti Ga Ga Ga Ti Ga Ga Ga Ti Ga Ga Ga Ti Ga Ga Ga Ti Ga Ga Ga Ti Ga Ga Ga Ti Ga Ga Ga Ti Ga Ga Ga Ti Ga Ga Ga Ti Ga Ga Ga Ti Ga", "substrate_atoms": 88, "positions_from_the_learned_potential_A": [[-4.39, 10.79, 7.59], [-4.39, 6.96, 7.71], [-6.15, 8.52, 7.76], [-6.15, 10.53, 9.13], [-7.92, 5.98, 10.05], [-6.16, 7.75, 9.96], [-6.16, 10.44, 11.56], [-4.4, 8.16, 11.64], [-7.92, 5.73, 12.48], [-6.16, 8.8, 13.34], [-6.16, 11.13, 14.31], [-4.4, 7.39, 14.36], [-4.4, 9.72, 15.32], [-6.16, 6.62, 16.18], [-6.16, 10.4, 17.03], [-4.39, 8.1, 17.12], [-4.37, 10.58, 18.68], [-6.19, 6.46, 18.71], [-4.34, 7.89, 19.58], [-4.33, 9.81, 20.99], [-6.1, 11.37, 20.86], [-6.24, 7.62, 21.36], [-4.39, 4.61, 7.59], [-0.87, 6.96, 7.71], [-2.64, 8.52, 7.76], [-6.15, 4.36, 9.13], [-4.4, 5.98, 10.05], [-2.64, 7.75, 9.96], [-6.16, 4.26, 11.56], [-0.88, 8.16, 11.64], [-4.4, 5.73, 12.48], [-2.64, 8.8, 13.34], [-6.16, 4.96, 14.31], [-0.88, 7.39, 14.36], [-4.4, 3.55, 15.32], [-2.64, 6.62, 16.18], [-6.14, 4.26, 17.03], [-0.87, 8.08, 17.05], [-4.39, 4.65, 18.65], [-2.59, 6.39, 18.66], [-0.81, 8.04, 19.41], [-4.38, 3.79, 20.85], [-6.15, 5.28, 20.85], [-2.37, 7.52, 21.2], [-7.91, 10.79, 7.59], [-7.91, 6.96, 7.71], [0.88, 2.35, 7.76], [0.88, 4.36, 9.13], [2.64, 5.98, 10.05], [0.88, 1.57, 9.96], [0.88, 4.26, 11.56], [-7.92, 8.16, 11.64], [2.64, 5.73, 12.48], [0.88, 2.62, 13.34], [0.88, 4.96, 14.31], [-7.92, 7.39, 14.36], [-7.92, 9.72, 15.32], [-9.67, 6.62, 16.18], [0.89, 4.2, 17.01], [-7.92, 8.08, 17.1], [-7.92, 10.62, 18.68], [-9.66, 6.35, 18.72], [-7.95, 8.0, 19.54], [-7.93, 9.9, 21.04], [0.74, 5.11, 20.73], [-9.65, 7.6, 21.24], [-0.88, 4.61, 7.59], [-0.87, 0.79, 7.71], [-2.64, 2.35, 7.76], [-2.64, 4.36, 9.13], [-0.88, 5.98, 10.05], [-2.64, 1.57, 9.96], [-2.64, 4.26, 11.56], [-0.88, 1.98, 11.64], [-0.88, 5.73, 12.48], [-2.64, 2.62, 13.34], [-2.64, 4.96, 14.31], [-0.88, 1.22, 14.36], [-0.88, 3.55, 15.32], [0.88, 6.62, 16.18], [-2.68, 4.23, 17.0], [-0.89, 1.9, 17.1], [-0.92, 4.3, 18.61], [0.81, 6.33, 18.65], [-0.94, 1.57, 19.54], [-0.96, 3.51, 20.87], [-2.58, 5.24, 20.92], [0.76, 7.41, 21.25], [-2.37, 7.6, 35.61], [-4.69, 3.53, 34.97], [-7.16, 4.57, 34.05], [-2.63, 8.24, 33.09], [-5.12, 4.49, 32.3], [-0.57, 8.15, 31.41], [-3.08, 9.35, 30.56], [-2.08, 6.85, 29.69], [-4.57, 3.12, 28.82], [-7.08, 4.31, 27.95], [-2.55, 7.97, 27.1], [-5.07, 4.25, 26.27], [-0.46, 7.88, 25.45], [-2.99, 9.15, 24.57], [-5.65, 10.2, 23.49], [-4.44, 2.69, 23.03], [1.15, 3.89, 35.61], [2.34, 6.0, 34.97], [-0.12, 7.04, 34.05], [0.89, 4.53, 33.09], [1.92, 6.96, 32.3], [-7.61, 10.62, 31.41], [0.44, 5.64, 30.56], [1.44, 3.14, 29.69], [2.47, 5.59, 28.82], [-0.01, 6.78, 27.99], [1.02, 4.27, 27.13], [2.03, 6.72, 26.27], [-7.57, 10.39, 25.3], [0.58, 5.49, 24.57], [-1.99, 6.61, 23.77], [2.41, 5.64, 22.72], [-5.89, 6.36, 35.61], [-4.69, 8.47, 34.97], [-7.16, 9.51, 34.05], [-6.15, 7.0, 33.09], [-5.12, 9.43, 32.3], [-4.09, 6.91, 31.41], [-6.6, 8.11, 30.56], [-5.6, 5.61, 29.69], [-4.57, 8.06, 28.82], [-7.06, 9.24, 27.93], [-6.09, 6.72, 27.06], [-5.09, 9.16, 26.19], [-4.08, 6.68, 25.36], [-6.56, 7.86, 24.4], [1.5, 2.93, 23.52], [-4.26, 7.81, 22.86], [-2.37, 2.66, 35.61], [-1.18, 4.77, 34.97], [-3.64, 5.8, 34.05], [-2.63, 3.3, 33.09], [-1.6, 5.72, 32.3], [-0.57, 3.21, 31.41], [-3.08, 4.41, 30.56], [-2.08, 1.91, 29.69], [-1.05, 4.35, 28.82], [-3.55, 5.55, 27.97], [-2.52, 3.04, 27.13], [-1.52, 5.47, 26.29], [-0.42, 2.94, 25.45], [-3.06, 4.22, 24.59], [-5.49, 5.32, 23.52], [-1.0, 4.22, 23.2], [-5.89, 11.3, 35.61], [-8.21, 7.24, 34.97], [-0.12, 2.1, 34.05], [-9.67, 5.77, 33.09], [-8.64, 8.19, 32.3], [-7.61, 5.68, 31.41], [-10.12, 6.88, 30.56], [-5.6, 10.55, 29.69], [-8.08, 6.82, 28.82], [0.01, 1.83, 27.98], [-6.04, 11.66, 27.06], [-8.56, 7.92, 26.19], [-7.56, 5.39, 25.26], [-10.04, 6.66, 24.42], [-1.91, 1.76, 23.71], [-8.01, 6.35, 22.74]], "relaxed_positions_A": [[-4.39, 10.79, 7.59], [-4.39, 6.96, 7.71], [-6.15, 8.52, 7.76], [-6.15, 10.53, 9.13], [-7.92, 5.98, 10.05], [-6.16, 7.75, 9.96], [-6.16, 10.44, 11.56], [-4.4, 8.16, 11.64], [-7.92, 5.73, 12.48], [-6.16, 8.8, 13.34], [-6.16, 11.13, 14.31], [-4.4, 7.39, 14.36], [-4.4, 9.72, 15.32], [-6.16, 6.62, 16.18], [-6.15, 10.4, 17.03], [-4.4, 8.09, 17.1], [-4.37, 10.58, 18.66], [-6.18, 6.45, 18.72], [-4.36, 7.9, 19.56], [-4.39, 9.83, 20.96], [-6.13, 11.4, 20.84], [-6.25, 7.61, 21.38], [-4.39, 4.61, 7.59], [-0.87, 6.96, 7.71], [-2.64, 8.52, 7.76], [-6.15, 4.36, 9.13], [-4.4, 5.98, 10.05], [-2.64, 7.75, 9.96], [-6.16, 4.26, 11.56], [-0.88, 8.16, 11.64], [-4.4, 5.73, 12.48], [-2.64, 8.8, 13.34], [-6.16, 4.96, 14.31], [-0.88, 7.39, 14.36], [-4.4, 3.55, 15.32], [-2.64, 6.62, 16.18], [-6.14, 4.27, 17.02], [-0.88, 8.08, 17.05], [-4.4, 4.56, 18.62], [-2.64, 6.42, 18.68], [-0.83, 7.99, 19.44], [-4.43, 3.75, 20.84], [-6.17, 5.27, 20.88], [-2.37, 7.48, 21.26], [-7.91, 10.79, 7.59], [-7.91, 6.96, 7.71], [0.88, 2.35, 7.76], [0.88, 4.36, 9.13], [2.64, 5.98, 10.05], [0.88, 1.57, 9.96], [0.88, 4.26, 11.56], [-7.92, 8.16, 11.64], [2.64, 5.73, 12.48], [0.88, 2.62, 13.34], [0.88, 4.96, 14.31], [-7.92, 7.39, 14.36], [-7.92, 9.72, 15.32], [-9.67, 6.62, 16.18], [0.91, 4.21, 17.01], [-7.92, 8.08, 17.1], [-7.91, 10.6, 18.67], [-9.68, 6.39, 18.69], [-7.94, 7.97, 19.55], [-7.93, 9.89, 21.02], [0.75, 5.15, 20.73], [-9.63, 7.59, 21.25], [-0.88, 4.61, 7.59], [-0.87, 0.79, 7.71], [-2.64, 2.35, 7.76], [-2.64, 4.36, 9.13], [-0.88, 5.98, 10.05], [-2.64, 1.57, 9.96], [-2.64, 4.26, 11.56], [-0.88, 1.98, 11.64], [-0.88, 5.73, 12.48], [-2.64, 2.62, 13.34], [-2.64, 4.96, 14.31], [-0.88, 1.22, 14.36], [-0.88, 3.55, 15.32], [0.88, 6.62, 16.18], [-2.66, 4.24, 17.0], [-0.88, 1.9, 17.09], [-0.91, 4.33, 18.6], [0.84, 6.37, 18.65], [-0.94, 1.62, 19.55], [-0.94, 3.56, 20.86], [-2.62, 5.21, 20.87], [0.78, 7.43, 21.3], [-2.34, 7.55, 35.68], [-4.66, 3.49, 35.04], [-7.13, 4.52, 34.12], [-2.6, 8.19, 33.16], [-5.09, 4.44, 32.37], [-0.54, 8.1, 31.49], [-3.05, 9.3, 30.63], [-2.05, 6.8, 29.77], [-4.54, 3.07, 28.9], [-7.05, 4.28, 28.01], [-2.54, 7.94, 27.15], [-5.04, 4.24, 26.33], [-0.45, 7.86, 25.47], [-2.96, 9.13, 24.64], [-5.71, 10.2, 23.46], [-4.43, 2.76, 23.06], [1.18, 3.85, 35.68], [2.37, 5.96, 35.04], [-0.09, 6.99, 34.12], [0.91, 4.49, 33.16], [1.95, 6.91, 32.37], [-7.58, 10.57, 31.49], [0.46, 5.6, 30.63], [1.47, 3.1, 29.77], [2.5, 5.54, 28.9], [0.02, 6.74, 28.05], [1.03, 4.24, 27.17], [2.03, 6.7, 26.35], [-7.55, 10.36, 25.35], [0.59, 5.45, 24.61], [-1.97, 6.61, 23.72], [2.39, 5.6, 22.76], [-5.86, 6.32, 35.68], [-4.66, 8.43, 35.04], [-7.13, 9.46, 34.12], [-6.12, 6.96, 33.16], [-5.09, 9.38, 32.37], [-4.06, 6.87, 31.49], [-6.57, 8.07, 30.63], [-5.57, 5.57, 29.77], [-4.54, 8.01, 28.9], [-7.04, 9.21, 28.01], [-6.06, 6.69, 27.11], [-5.08, 9.15, 26.27], [-4.07, 6.67, 25.34], [-6.52, 7.84, 24.45], [1.52, 2.91, 23.53], [-4.27, 7.88, 22.86], [-2.34, 2.61, 35.68], [-1.15, 4.72, 35.04], [-3.61, 5.76, 34.12], [-2.6, 3.25, 33.16], [-1.57, 5.68, 32.37], [-0.54, 3.16, 31.49], [-3.05, 4.36, 30.63], [-2.05, 1.86, 29.77], [-1.02, 4.31, 28.9], [-3.52, 5.52, 28.04], [-2.5, 3.01, 27.17], [-1.51, 5.46, 26.35], [-0.41, 2.93, 25.47], [-3.01, 4.2, 24.63], [-5.48, 5.29, 23.51], [-0.97, 4.21, 23.2], [-5.86, 11.26, 35.68], [-8.18, 7.19, 35.04], [-0.09, 2.05, 34.12], [-9.64, 5.72, 33.16], [-8.61, 8.15, 32.37], [-7.58, 5.63, 31.49], [-10.09, 6.83, 30.63], [-5.57, 10.51, 29.77], [-8.06, 6.78, 28.9], [0.04, 1.8, 28.04], [-6.03, 11.64, 27.12], [-8.53, 7.9, 26.27], [-7.57, 5.36, 25.28], [-10.04, 6.64, 24.48], [-1.93, 1.76, 23.71], [-8.01, 6.39, 22.8]], "largest_force_eV_per_A": 0.021}, "run_times": ["structure search with the learned potential PET-MAD and D3 (168 atoms): 394 s on 16 vCPUs (Intel Xeon).", "r²SCAN+rVV10 relaxation of a slab in our DFT code, 7 runs (80 to 168 atoms): 166 to 1,407 s each on 16 vCPUs (Intel Xeon).", "r²SCAN+rVV10 single point of a slab in our DFT code, 3 runs (168 atoms): 387 to 555 s each on 60 vCPUs (Intel Xeon).", "r²SCAN+rVV10 single point of a slab in our DFT code, 4 runs (80 to 88 atoms): 222 to 339 s each on 16 vCPUs (Intel Xeon)."]}